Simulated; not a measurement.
{"formula": "PdTcF6", "space_group": "R-3", "property": "effective masses", "method": {"name": "r²SCAN without spin–orbit coupling or phonons, as the bare bands' conductivity masses, averaged over each edge's carriers at 300 K", "program": "The DFT code and BoltzTraP2 26.3.1"}, "notes": ["A carrier's mass is the harmonic mean over directions.", "The distance to the next band is the least at one k-point, among the states within 0.1 eV of the edge.", "A density-of-states mass is that of one band with both spins which would hold as many carriers.", "The moments are held in their order, which a real crystal may have lost at 300 K. Another order, even of nearly the same energy, can halve or double a heavy mass.", "Coordinates of k are in the reciprocal axes of the conventional cell.", "The remaining notes are on the crystal's structure and ground state.", "r²SCAN can choose the wrong magnetic order, or give one to a crystal that really has none."], "caution": "Some of these results are doubtful; see the notes after them.", "values": {"electron_mass_mₑ": 8.1, "electron_masses_by_direction_mₑ": {"in the ab plane": 7.8, "along c": 8.6}, "electron_density_of_states_mass_mₑ": 11, "effective_density_of_conduction_states_at_300_K_per_cm3": 9.6e+20, "conduction_bottom_at": "zone-boundary point k = (0, 0.5, 1)", "distance_to_the_next_conduction_band_of_its_spin_eV": 0.0, "distance_to_the_conduction_bottom_of_the_other_spin_eV": 0.83, "hole_mass_mₑ": 9.1, "hole_masses_by_direction_mₑ": {"in the ab plane": 9.5, "along c": 8.4}, "hole_density_of_states_mass_mₑ": 6.6, "effective_density_of_valence_states_at_300_K_per_cm3": 4.3e+20, "valence_top_at": "Γ", "distance_to_the_next_valence_band_of_its_spin_eV": 0.09, "distance_to_the_valence_top_of_the_other_spin_eV": 0.6}, "structure": {"cell": {"a": 5.091, "c": 14.336}, "sites": [["Pd", "3a", 0, 0, 0], ["Tc", "3b", 0, 0, 0.5], ["F", "18f", -0.0226, 0.3356, 0.9118]], "relaxed_in": "r²SCAN", "starting_structure": "a calculated one from the Open Quantum Materials Database"}, "ground_state": {"method": "r²SCAN", "program": "dft", "energy_above_hull_meV_per_atom": 0, "magnetic_order": "ferrimagnetic"}, "notes_on_the_results": {"notes": ["HSE06 puts the valence top at zone-boundary point k = (0, 0.5, 1), so the holes' masses may differ from these.", "The gap of these bands, 1.68 eV, is well under HSE06's, 3.38, so their edges may be other states than the real ones, or have other shapes.", "The remaining notes are on the crystal's structure and ground state.", "Without a U, the gap in r²SCAN of a compound with moments on an open d shell can be several times too narrow."], "on_the_method": {"known_error": "We have no test on magnets or on bands as narrow as its electrons' and holes', whose masses depend strongly on the functional, and whose real carriers often hop as small polarons."}}, "run_times": {"this_property": ["r²SCAN single point with band energies, 4 runs (8 atoms, 432 k-points, spin-polarised): from 11 s to 20 s (both of those: bands at 320 k-points) on 16 vCPUs, summing to 57 s.", "r²SCAN single point with band energies (8 atoms, 432 k-points, bands at 14 k-points, spin-polarised): 49 s on 4 vCPUs (Intel Xeon).", "BoltzTraP2, band interpolation and Boltzmann transport (8 atoms, 5 bands, 357 irreducible k-points): 11 s on 4 vCPUs (AMD EPYC).", "Together these used 19 vCPU-minutes."]}}